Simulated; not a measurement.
{"formula": "SrAgGa2Ge", "space_group": "Imm2", "property": "orbital make-up of the electronic states", "method": {"name": "r²SCAN, with Löwdin's projections of the states", "program": "our DFT code", "known_error": "In our tests on 61 crystals, our DFT code and VASP agreed within 0.05 eV on a centre and 1 point on a share nine times in ten, but another choice of orbitals often changes a share by 10 to 60% of itself, and typically moves a centre by 0.1 eV, or by 0.3 for an early metal's d and 0.7 for a metal's p."}, "notes": ["Our DFT code projects the states on free atoms' orbitals, made orthogonal by Löwdin's method, and our own script averages over energy, so counts and shares are approximate.", "A shell's centre is the mean energy of the middle 80% of its filled states, over all its element's atoms, and its marks are the means around their 10% and 90% points. Its count includes its share of the bonds, so a formally empty shell has one too.", "Energies are from the Fermi level, and states are counted down to −12 eV, or −17 for Ga 4s, Ga 4p, Ge 4s and Ge 4p. A shell may have gaps between its marks, so its centre is a mean and needn't be a level. Weight in a distant band can pull a mark far out, and the centre too.", "Densities of states are of both spins, and are converged to about 5%, except beside narrow peaks and in dips. Those at the Fermi level are averaged over about 0.1 eV, so beside a steep edge they take in its tail.", "The rest of the states lies in shells that aren't named, such as most elements' outer s, or in no orbital, as between the atoms. Most metals' empty p shells aren't projected on, so their neighbours' counts and shares take in part of that weight.", "The empty d shell of Sr is projected on for the shares, and not for the counts.", "The d shell of Sr is wide enough to take in part of the neighbours' states, so its weight at the Fermi level can be too high."], "structure": {"cell": {"a": 4.331, "b": 4.443, "c": 11.023}, "sites": [["Sr", "2a", 0, 0, 0], ["Ag", "2b", 0, 0.5, 0.2516], ["Ga", "2a", 0, 0, 0.6178], ["Ga", "2b", 0, 0.5, 0.748], ["Ge", "2a", 0, 0, 0.3887]], "relaxed_in": "r²SCAN", "starting_structure": "a calculated one from the Alexandria database"}, "values": {"filled_shells": {"Ag 4d": {"electrons_per_atom": 9.8, "centre_eV": -5.32, "lower_mark_eV": -6.1, "upper_mark_eV": -4.1}, "Ga 4s": {"electrons_per_atom": 1.2, "centre_eV": -6.76, "lower_mark_eV": -10.0, "upper_mark_eV": -2.3}, "Ga 4p": {"electrons_per_atom": 2.4, "centre_eV": -3.37, "lower_mark_eV": -8.3, "upper_mark_eV": -0.8}, "Ge 4s": {"electrons_per_atom": 1.4, "centre_eV": -8.84, "lower_mark_eV": -10.5, "upper_mark_eV": -3.4}, "Ge 4p": {"electrons_per_atom": 3.3, "centre_eV": -3.0, "lower_mark_eV": -6.7, "upper_mark_eV": -0.8}}, "states_at_the_fermi_level_per_eV_per_atom": 0.23, "mean_states_per_eV_per_atom_in_ranges_from_the_fermi_level": {"−1.5 to 0 eV": 0.35, "−0.3 to 0 eV": 0.26, "0 to 0.3 eV": 0.19, "0 to 1.5 eV": 0.32}, "shares_at_the_fermi_level_percent": {"Ga 4p": 35, "Sr 4d": 21, "Ge 4p": 21, "Ga 4s": 9, "Ag 4d": 5, "Ge 4s": 2, "the rest": 8}, "states_at_the_fermi_level_per_eV_per_atom_of_its_element": {"Sr 4d": 0.24, "Ag 4d": 0.056, "Ga 4s": 0.05, "Ga 4p": 0.2, "Ge 4s": 0.025, "Ge 4p": 0.24}}, "ground_state": {"method": "r²SCAN", "program": "our DFT code", "energy_above_hull_meV_per_atom": 5, "magnetic_order": "none"}, "notes_on_the_results": {"notes": ["Within 1.5 eV of the Fermi level the density of states, per eV and atom and averaged over about 0.1 eV, is highest (0.56) at −1.40 eV. Within 1.5 eV of the Fermi level it is lowest (0.18) at +0.25 eV."]}, "run_times": {"this_property": ["Our DFT code, r²SCAN single point with density of states, 2 runs (5 atoms, 9×9×9 k-mesh, 16×16×16 k-mesh for the density of states): 31 s each on 16 vCPUs (AMD EPYC).", "Of these, the runs added for the analysis of the shells (methods run: r²SCAN) used 8.3 vCPU-minutes.", "Of these, the runs added for the analysis of the Fermi level (methods run: r²SCAN) used 8.3 vCPU-minutes.", "A calculation may also rest on runs that weren't added for it."]}}